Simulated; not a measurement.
{"formula": "Bi3GaO6", "space_group": "Cmc2_1", "property": "electric field gradients and quadrupole couplings", "method": {"name": "r²SCAN", "program": "dft", "known_error": "In our tests on 74 crystals, 83 quadrupole couplings of various elements lay typically 10% from the measured ones, and within 25% four times in five, though small ones can be far off."}, "notes": ["The gradients are for atoms at rest. Vzz is the tensor's principal value of largest size. A coupling is the size of eQVzz/h, for the isotope's tabulated quadrupole moment Q (Stone, IAEA, INDC(NDS)-0833, 2021, and for Bi arXiv:2503.19488). A site's number counts its element's sites in the structure's order. The gradients are calculated with harder PAW data than usual, which can change the gradients at elements other than Bi by about a tenth.", "Spin–orbit coupling is left out, which can move the gradients at and beside Bi. In our tests it moved some heavy elements' by next to nothing, and Bi's in Bi₂Se₃ by over half.", "The remaining notes are on the crystal's structure and ground state.", "With spin–orbit coupling a gap in r²SCAN is usually too narrow, so it needn't be nearer the real one than the gap without."], "caution": "Some of these results are doubtful; see the notes after them.", "structure": {"cell": {"a": 9.516, "b": 11.87, "c": 5.447}, "sites": [["Bi", "4a", 0, 0.1005, 0], ["Bi", "8b", 0.1917, 0.3828, -0.0135], ["Ga", "4a", 0, 0.3047, 0.5409], ["O", "4a", 0, 0.276, 0.2131], ["O", "4a", 0, 0.4395, 0.7151], ["O", "8b", 0.1494, 0.0334, 0.2598], ["O", "8b", 0.1634, 0.2492, 0.6943]], "relaxed_in": "r²SCAN", "starting_structure": "a calculated one from the Alexandria database"}, "values": {"sites": {"Bi1": {"Vzz_1e21_V_per_m2": -40.2, "asymmetry": 0.75, "Vzz_axis": "at 41° to its shortest bond (to O)", "isotope": "209Bi", "quadrupole_coupling_size_MHz": 411, "highest_NQR_line_MHz": 65.2}, "Bi2": {"Vzz_1e21_V_per_m2": -20.3, "asymmetry": 0.82, "Vzz_axis": "at 37° to its shortest bond (to O)", "isotope": "209Bi", "quadrupole_coupling_size_MHz": 207, "highest_NQR_line_MHz": 32.6}, "Ga": {"Vzz_1e21_V_per_m2": -8.49, "asymmetry": 0.73, "isotope": "69Ga", "quadrupole_coupling_size_MHz": 35.1, "highest_NQR_line_MHz": 19.1}, "O1": {"Vzz_1e21_V_per_m2": 6.57, "asymmetry": 0.33, "isotope": "17O", "quadrupole_coupling_size_MHz": 4.07, "highest_NQR_line_MHz": 1.19}, "O2": {"Vzz_1e21_V_per_m2": 3.22, "asymmetry": 0.57, "isotope": "17O", "quadrupole_coupling_size_MHz": 1.99, "highest_NQR_line_MHz": 0.566}, "O3": {"Vzz_1e21_V_per_m2": 5.01, "asymmetry": 0.84, "isotope": "17O", "quadrupole_coupling_size_MHz": 3.1, "highest_NQR_line_MHz": 0.842}, "O4": {"Vzz_1e21_V_per_m2": -6.33, "asymmetry": 0.49, "isotope": "17O", "quadrupole_coupling_size_MHz": 3.92, "highest_NQR_line_MHz": 1.13}}}, "ground_state": {"method": "r²SCAN", "program": "dft", "energy_above_hull_meV_per_atom": 58, "magnetic_order": "none"}, "notes_on_the_results": {"notes": ["By Löwdin's projections, Bi1's p orbital along the axis of Vzz holds 0.60 electrons, and the two across it 0.52 each on average; Bi2's p orbital along the axis of Vzz holds 0.56 electrons, and the two across it 0.53 each on average. These counts move charge from anions to cations, so they compare only between sites with like neighbours, and to about 0.03 electron. In our tests an imbalance of under 0.2 electron followed the gradient poorly.", "Where the asymmetry is near 1, Vzz's sign and axis say little.", "The remaining notes are on the crystal's structure and ground state.", "Without spin–orbit coupling, a wide gap in r²SCAN of an oxide of Bi is typically within about 10% of the measured edge of absorption."]}, "run_times": {"this_property": ["r²SCAN single point with electric field gradients (20 atoms, 120 k-points, 800 eV cutoff): 84 s on 4 vCPUs (AMD EPYC).", "r²SCAN single point (20 atoms, 120 k-points): 42 s on 4 vCPUs (AMD EPYC).", "Together these used 8.4 vCPU-minutes."]}}